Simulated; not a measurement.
{"formula": "Ag3In2GaSe6", "space_group": "C2", "property": "electric field gradients and quadrupole couplings", "method": {"name": "r²SCAN+rVV10", "program": "dft", "known_error": "In our tests on 74 crystals, 83 quadrupole couplings of various elements lay typically 10% from the measured ones, and within 25% four times in five, though small ones can be far off."}, "notes": ["The gradients are for atoms at rest. Vzz is the tensor's principal value of largest size. A coupling is the size of eQVzz/h, for the isotope's tabulated quadrupole moment Q (Stone, IAEA, INDC(NDS)-0833, 2021). A site's number counts its element's sites in the structure's order.", "Spin–orbit coupling is left out, which can move the gradients at and beside In. In our tests it moved some heavy elements' by next to nothing, and Bi's in Bi₂Se₃ by over half.", "The remaining notes are on the crystal's structure and ground state.", "r²SCAN+rVV10 puts Cu's and Ag's filled d levels too high, so such a compound's gap is typically 0.6 to 1.1 eV too narrow, and can close."], "caution": "Some of these results are doubtful; see the notes after them.", "values": {"sites": {"Ag1": {"Vzz_1e21_V_per_m2": 1.28, "asymmetry": 0.89}, "Ag2": {"Vzz_1e21_V_per_m2": 3.18, "asymmetry": 0.2}, "Ag3": {"Vzz_1e21_V_per_m2": 2.17, "asymmetry": 0.33}, "Ag4": {"Vzz_1e21_V_per_m2": 5.04, "asymmetry": 0.03}, "In1": {"Vzz_1e21_V_per_m2": -0.64, "asymmetry": 0.77, "isotope": "115In", "quadrupole_coupling_size_MHz": 12.0, "highest_NQR_line_MHz": 1.9}, "In2": {"Vzz_1e21_V_per_m2": 0.86, "asymmetry": 0.6, "isotope": "115In", "quadrupole_coupling_size_MHz": 16.0, "highest_NQR_line_MHz": 2.59}, "In3": {"Vzz_1e21_V_per_m2": -1.08, "asymmetry": 0.57, "isotope": "115In", "quadrupole_coupling_size_MHz": 20.2, "highest_NQR_line_MHz": 3.27}, "Ga": {"Vzz_1e21_V_per_m2": -0.24, "asymmetry": 0.75, "Vzz_axis": "at 31° to its shortest bond (to Se)", "isotope": "69Ga", "quadrupole_coupling_size_MHz": 1.0, "highest_NQR_line_MHz": 0.544}, "Se1": {"Vzz_1e21_V_per_m2": -18.0, "asymmetry": 0.72}, "Se2": {"Vzz_1e21_V_per_m2": -16.7, "asymmetry": 0.65}, "Se3": {"Vzz_1e21_V_per_m2": -16.7, "asymmetry": 0.77}, "Se4": {"Vzz_1e21_V_per_m2": -16.8, "asymmetry": 0.85}, "Se5": {"Vzz_1e21_V_per_m2": -16.8, "asymmetry": 0.82}, "Se6": {"Vzz_1e21_V_per_m2": -15.6, "asymmetry": 0.69}}}, "structure": {"cell": {"a": 8.586, "b": 11.496, "c": 13.589, "beta": 108.41}, "sites": [["Ag", "2a", 0, 0, 0], ["Ag", "2b", 0, 0.2489, 0.5], ["Ag", "4c", 0.1601, 0.4937, 0.3293], ["Ag", "4c", 0.1684, 0.7439, 0.8438], ["In", "2a", 0, 0.4964, 0], ["In", "2b", 0, 0.7429, 0.5], ["In", "4c", 0.1592, 0.9952, 0.3285], ["Ga", "4c", 0.1662, 0.2471, 0.8321], ["Se", "4c", 0.0678, 0.1306, 0.1672], ["Se", "4c", 0.0849, 0.8653, 0.6687], ["Se", "4c", 0.0949, 0.3652, 0.677], ["Se", "4c", 0.1, 0.6273, 0.1642], ["Se", "4c", 0.2417, 0.3685, 0.9851], ["Se", "4c", 0.2496, 0.6159, 0.5017]], "relaxed_in": "r²SCAN+rVV10", "starting_structure": "a guess, made by putting other elements into another crystal's structure, and relaxing or resizing it with learned potentials"}, "ground_state": {"method": "r²SCAN+rVV10", "program": "dft", "energy_above_hull_meV_per_atom": 2, "magnetic_order": "none"}, "notes_on_the_results": {"notes": ["By Löwdin's projections, Ga's p orbital along the axis of Vzz holds 0.57 electrons, and the two across it 0.57 each on average. These counts move charge from anions to cations, so they compare only between sites with like neighbours, and to about 0.03 electron. In our tests an imbalance of under 0.2 electron followed the gradient poorly.", "Where the asymmetry is near 1, Vzz's sign and axis say little."]}, "run_times": {"this_property": ["r²SCAN+rVV10 single point with electric field gradients (24 atoms, 72 k-points): 38 s on 16 vCPUs (AMD EPYC).", "r²SCAN+rVV10 single point (24 atoms, 72 k-points): 52 s on 16 vCPUs (AMD EPYC).", "Together these used 24 vCPU-minutes."]}}